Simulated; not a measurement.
{"formula": "CsCrP2O7", "space_group": "P2_1/c", "property": "dielectric response", "method": {"name": "r²SCAN+U (U = 1 eV on Cr) finite displacements for the vibrations and the Born charges, by forces and Berry phases, and HSE06 perturbation theory for the electronic permittivity, at 0 K, in its magnetic order", "program": "dft", "known_error": "In our tests of this method on magnetic insulators in which HSE06 gave a value, most of them with a U, the electronic permittivity was typically 5% from the measured one (12 crystals, whose mean errors reached 10%), and the static one typically 7% (15, many measured at room temperature, whose mean errors reached 21%)."}, "notes": ["Perturbation theory here doesn't take r²SCAN with spin, so the electronic permittivity is HSE06's, on the same structure.", "The indices and the reflectance, at normal incidence, hold well below the gap and above the vibrations, and the polarisability is by Clausius and Mossotti's relation. A single permittivity is a mean over directions, and the single index and the reflectance follow from the mean electronic permittivity. The principal indices are listed lowest first, and the birefringence is their spread.", "Tensors have x along a and y in the plane of a and b, and a Born tensor is that of the atom at its site's listed position, with a row for each direction of the field. An element's sites are numbered in the structure's order.", "The listed frequencies are harmonic, at Γ and transverse, with each degenerate set given once. Stability away from Γ wasn't calculated.", "The remaining notes are on the crystal's structure and ground state.", "In our tests on oxides, the gap in r²SCAN with a U missed measured ones by 0.5 eV on average, and was about as often too wide as too narrow.", "r²SCAN+U can choose the wrong magnetic order, or give one to a crystal that really has none."], "values": {"static_permittivity": 6.41, "electronic_permittivity": 2.85, "ionic_permittivity": 3.56, "refractive_index": 1.69, "principal_refractive_indices": [1.678, 1.691, 1.695], "birefringence": 0.017, "reflectance_below_the_gap": 0.066, "electronic_polarisability_Å3_per_formula_unit": 14.0, "static_permittivity_tensor": [[6.43, 0, -0.58], [0, 6.71, 0], [-0.58, 0, 6.1]], "electronic_permittivity_tensor": [[2.83, 0, 0.02], [0, 2.87, 0], [0.02, 0, 2.84]], "born_charges_e": [{"site": "Cs", "mean": 1.4, "tensor": [[1.44, -0.03, 0.17], [-0.03, 1.36, 0.1], [0.17, 0.12, 1.39]]}, {"site": "Cr", "mean": 3.66, "tensor": [[3.37, -0.15, 0.07], [0.2, 3.86, -0.05], [0.15, 0.02, 3.76]]}, {"site": "P1", "mean": 3.88, "tensor": [[3.64, 0.63, 0.11], [0.35, 3.87, 0.1], [-0.68, -0.06, 4.14]]}, {"site": "P2", "mean": 3.89, "tensor": [[4.11, -0.38, -0.26], [-0.63, 3.66, 0.22], [0.29, 0.3, 3.91]]}, {"site": "O1", "mean": -1.89, "tensor": [[-2.21, 1.01, -0.54], [1.06, -2.01, 0.47], [-0.26, 0.25, -1.45]]}, {"site": "O2", "mean": -1.82, "tensor": [[-1.42, -0.59, 0.06], [-0.38, -2.72, 0.43], [0.06, 0.39, -1.32]]}, {"site": "O3", "mean": -1.82, "tensor": [[-1.0, -0.07, 0.05], [-0.07, -1.07, -0.04], [0.22, 0.08, -3.39]]}, {"site": "O4", "mean": -1.81, "tensor": [[-2.66, -0.16, 0.77], [-0.07, -1.3, 0.1], [0.94, 0.11, -1.47]]}, {"site": "O5", "mean": -1.81, "tensor": [[-1.09, 0.01, -0.15], [0.01, -1.12, -0.15], [-0.48, -0.27, -3.21]]}, {"site": "O6", "mean": -1.91, "tensor": [[-2.54, -1.01, -0.35], [-1.16, -2.01, -0.18], [-0.37, -0.09, -1.18]]}, {"site": "O7", "mean": -1.78, "tensor": [[-1.65, -0.69, 0.08], [-0.66, -2.52, 0.51], [-0.05, 0.46, -1.17]]}], "infrared_active_frequencies_cm-1": [51, 55, 81, 81, 93, 104, 113, 117, 139, 169, 180, 180, 194, 197, 204, 229, 238, 250, 250, 272, 302, 302, 308, 316, 320, 326, 326, 346, 357, 376, 382, 396, 401, 430, 431, 464, 472, 478, 480, 537, 545, 571, 575, 590, 592, 629, 638, 747, 763, 899, 900, 1021, 1024, 1053, 1055, 1071, 1072, 1090, 1119, 1148, 1153, 1235, 1257], "permittivity_that_each_adds": [0.24, 0.14, 0.24, 0.25, 0.03, 0.0, 0.03, 0.21, 0.0, 0.01, 0.01, 0.0, 0.01, 0.01, 0.01, 0.0, 0.02, 0.05, 0.0, 0.06, 0.03, 0.03, 0.01, 0.09, 0.02, 0.02, 0.02, 0.41, 0.08, 0.2, 0.08, 0.16, 0.01, 0.04, 0.05, 0.01, 0.01, 0.03, 0.0, 0.18, 0.0, 0.0, 0.05, 0.0, 0.01, 0.02, 0.0, 0.03, 0.0, 0.15, 0.0, 0.01, 0.0, 0.16, 0.01, 0.07, 0.0, 0.03, 0.05, 0.0, 0.15, 0.01, 0.0], "other_optical_frequencies_cm-1": [44, 50, 64, 66, 73, 78, 84, 104, 108, 118, 125, 146, 149, 163, 175, 188, 189, 209, 218, 223, 246, 253, 264, 295, 308, 312, 324, 324, 344, 354, 358, 364, 365, 379, 404, 411, 427, 432, 465, 470, 499, 504, 540, 546, 575, 582, 592, 597, 634, 638, 752, 760, 900, 901, 1022, 1028, 1056, 1069, 1070, 1070, 1099, 1126, 1137, 1159, 1173, 1228], "highest_polar_longitudinal_frequency_cm-1": 1274}, "structure": {"cell": {"a": 7.689, "b": 9.898, "c": 8.348, "beta": 104.98}, "sites": [["Cs", "4e", 0.197, 0.2049, 0.04], ["Cr", "4e", 0.2407, 0.6016, 0.2592], ["P", "4e", 0.1292, 0.5947, 0.8335], ["P", "4e", 0.4232, 0.6264, 0.6827], ["O", "4e", 0.0173, 0.0031, 0.7673], ["O", "4e", 0.0935, 0.738, 0.7652], ["O", "4e", 0.1548, 0.5846, 0.0172], ["O", "4e", 0.3151, 0.5459, 0.7964], ["O", "4e", 0.318, 0.6022, 0.5059], ["O", "4e", 0.3889, 0.0668, 0.7698], ["O", "4e", 0.434, 0.7255, 0.2361]], "relaxed_in": "r²SCAN+U (U = 1 eV on Cr)", "starting_structure": "a calculated one from the Materials Project"}, "ground_state": {"method": "r²SCAN+U", "program": "dft", "energy_above_hull_meV_per_atom": 0, "magnetic_order": "antiferromagnetic"}, "notes_on_the_results": {"notes": ["Of the 3.56 that the ions add to the mean permittivity, 0.41 comes from the vibration at 346 cm⁻¹ (kinetic energy 60% Cr and 33% O). The lowest vibration that adds 0.1 or more is at 51 cm⁻¹ (85% Cs), and adds 0.24. The polar vibrations' mean frequency, weighted by what each adds and taken over inverse squares, is 120 cm⁻¹.", "The lowest optical vibration's kinetic energy is 97% Cs, and the highest one's 64% O and 36% P.", "The structure's symmetry forbids piezoelectricity.", "For comparison, the crystal was relaxed again and calculated wholly in PBEsol, with a U of 2.8 eV on Cr. Its volume there is 0.6% smaller. Its gap on the k-mesh is then 2.82 eV. That gives a mean electronic permittivity of 3.22 and a static one of 6.94, with the lowest vibration at 46 cm⁻¹. That relaxation, and any run in PBEsol with phonons or Berry phases, count in this record's times, but not in its values."]}, "run_times": {"this_property": ["r²SCAN+U finite-difference Γ-point phonons with their ground state (44 atoms, 16 k-points, spin-polarised): 56 min on 16 vCPUs (Intel Xeon).", "r²SCAN+U single point with Berry-phase polarisation, 67 runs (44 atoms, 3×3×3 k-mesh, spin-polarised): 31 s to 1.7 min each on 16 vCPUs, summing to 65 min.", "HSE06 single point (44 atoms, 6 k-points, spin-polarised): 1.9 min on 16 vCPUs (Intel Xeon).", "HSE06 DFPT permittivity and Born charges with their ground state (44 atoms, 6 k-points, further k-points of its own for the field's response, spin-polarised): 9.9 min on 32 vCPUs (Intel Xeon).", "PBEsol+U single point, 2 runs (44 atoms, spin-polarised): 24 s (16 k-points) and 40 s (72 k-points) on 16 vCPUs.", "PBEsol+U relaxation (44 atoms, 16 k-points, spin-polarised, 6 steps): 50 s on 16 vCPUs (Intel Xeon).", "PBEsol+U single point with band energies, 3 runs (44 atoms, 72 k-points, spin-polarised): from 1.7 min (bands at 43 k-points) to 3.2 min (bands at 69 k-points) on 16 vCPUs (Intel Xeon), summing to 7.0 min.", "PBEsol+U DFPT Γ-point phonons, permittivity and Born charges with their ground state (44 atoms, 36 k-points, further k-points of its own for the field's response, spin-polarised): 43 min on 16 vCPUs (Intel Xeon).", "Together these used 52 vCPU-hours."]}}